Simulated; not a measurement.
{"fragment": "NO", "formula": "NO", "covered_by": "PF3*, 3 in the cell, or 2.9 a nm²", "face": "Ir(111)", "about": "Part of a network of reactions for the thermal atomic layer deposition of Ir on itself. The slab was cut from the crystal at rev-vdW-DF2's lattice (a = 3.859 Å), and is 11.1 Å thick, with its lowest 67% of atoms held. In rev-vdW-DF2's tests of this slab with Cl, CO and an adatom, a finer k-mesh than the energies' moved an energy of adsorption by up to 0.02 eV (1.0%), a wider cell (where the site was the same) by 0.05 eV (2.3%), and more held layers by 0.06 eV (2.9%), where the percentages are of those energies' mean size.", "method": "Plane-wave PAW DFT in our DFT code. rev-vdW-DF2 made the structures and vibrations, from starts that learned potentials proposed, and r²SCAN+rVV10, optB88-vdW and RPBE are single points on those structures. optB88-vdW is close kin to rev-vdW-DF2, so their agreement shows little. RPBE has no dispersion, so it binds large fragments too weakly, to the slab and to each other. A star marks what is adsorbed. Energies are electronic, with no zero-point energy unless they say so. PET-MAD ran with D3 dispersion. The slab is Ir96, with its lowest 64 atoms held, in a cell of 1.03 nm² by 27.5 Å, with a dipole correction. Its k-mesh is 2×2 shifted for structures and 3×3 shifted for energies, which are extrapolated from a Gaussian smearing of 0.2 eV. Each energy had a search for lower electronic states. rev-vdW-DF2's also tested for a magnet, and the other methods have spin only where it found one. In a bond or a structure the slab's atoms are marked (s) and the layer's (l), and z is from the slab's highest atom under the layer alone. Atoms count as bonded within 1.22 times the sum of their covalent radii plus 0.1 Å, and hollows of different stacking aren't told apart. Wavenumbers are with the slab held still, so by the reduced mass the stretch of a bond to one of its atoms is too low, by up to about half where that atom is much the lighter. The layer is held still too, so the stretch of a heavy atom's bond to one of its light atoms can be several times too low. The layer's copies are spectators, and whatever the equation names is added to them. Every structure has that same count, which stay whole on the slab but are arranged anew, and its energy is taken against the layer alone, as its own search arranged it, which needn't be the lowest way. What is added can squeeze the spectators into the rest of a small cell, which can cost more than on a wide face at this coverage. Only a metal atom that is added, bare or in a complex, may bond to spectators, and not if one of its ligands is their like. Any other bond to one counts as another species, and so as another step. Whether such a layer would form, or last at a process's temperature, isn't tested here.", "the_layer_alone_in_rev-vdW-DF2": {"copies_by_their_bonds": {"P to 1 Ir": 3}}, "known_errors": ["Against 9 binding energies of H, O and small molecules on Ru, Rh and Ir, derived from measurements, the mean absolute error was 0.33 eV (29% of the mean size) in rev-vdW-DF2, 0.49 (43%) in r²SCAN+rVV10, 0.33 (29%) in optB88-vdW and 0.29 (25%) in RPBE. In rev-vdW-DF2, all of them were too strong. RPBE's error is mostly that of NH₃ and two alkanes, which it binds too weakly or not at all. In rev-vdW-DF2, 7 differences between them of over 0.2 eV (0.61 on average) were 25% off, and 100% had the right sign. So rev-vdW-DF2 missed our pass mark (0.2 eV and 25%, with differences under 50% off and 85% right in sign). Trends between faces are barely tested. No measured case had a halogen, a precursor or a large ligand, or was on Mo or a compound.", "That check is of clean faces. Among spectators only two values were checked, water's binding among O on Ru and CO's barrier to burning among O on Rh (with 0.44 of a layer, against the measured 0.5), and the mean absolute error was 0.18 eV (20% of the mean size) in rev-vdW-DF2, 0.33 (37%) in r²SCAN+rVV10, 0.18 (21%) in optB88-vdW and 0.27 (30%) in RPBE. These are too few for a pass.", "A lower arrangement may exist. A fragment that is no step's reactant has seldom had such a start.", "Of 161 random states and tops on covered faces, a search twice as long from another seed found one lower by over 0.1 eV for 29 (18%), by 1.12 eV at most, and only a higher one for 25. It found one for 1 of the 2 that had none.", "In 14 random cases with no spin in the narrower cells, VASP's r²SCAN+rVV10 gave the saddles' heights over their two ends within 0.008 eV of this program's on average (1.0% of their mean size), and 0.04 eV at worst."], "search": "The learned potential PET-MAD relaxed 72 starts, and then 32 changes to the lowest. Another learned potential relaxed the lowest again. DFT relaxed 5 of the proposed structures.", "reaction": "NO(g) → NO*", "its_energy_eV": {"covered": {"rev-vdW-DF2": -2.21, "r²SCAN+rVV10": -2.22, "optB88-vdW": -2.15, "RPBE": -1.49, "range": "0.73 eV, 36% of their mean size (0.07 eV without RPBE)", "signs": "agree"}, "clean": {"rev-vdW-DF2": -2.24, "r²SCAN+rVV10": -2.26, "optB88-vdW": -2.15, "RPBE": -1.55}}, "rise_from_the_clean_face_eV": {"rev-vdW-DF2": 0.03, "r²SCAN+rVV10": 0.05, "optB88-vdW": 0.0, "RPBE": 0.06, "range": "0.06 eV, of values near zero (0.05 eV without RPBE)", "signs": "too near zero to tell"}, "in_rev-vdW-DF2": {"bonded": "N to 3 Ir", "bonded_on_the_clean_face": "N to 3 Ir", "bonds_to_the_slab_Å": {"N1–Ir(s)": [2.07, 2.07, 2.08]}, "own_bonds_Å": {"N1–O2": 1.21}, "bader_charge_e": -0.52, "bader_charges_e": {"N1": -0.14, "O2": -0.38}, "work_function_eV": {"the_layer_alone": 5.55, "with_it": 5.64}, "wavenumbers_cm-1": "161 170 343 392 397 1449", "to_the_nearest_spectators_Å": ["O2–F(l) 3.03", "O2–F(l) 3.44", "O2–F(l) 4.37"], "structure_Å": "N1 0.00 0.00 1.15; O2 0.00 -0.01 2.37; Ir(s) -1.39 -0.79 -0.16; Ir(s) 1.40 -0.80 -0.14; Ir(s) 0.00 1.61 -0.17; F(l) -0.83 2.84 2.98; F(l) -3.37 0.40 2.90; F(l) -0.72 -4.29 2.92"}, "run_times": ["a search for a fragment's layers with the learned potential PET-MAD (128 atoms): 2,328 s on 16 vCPUs (AMD EPYC).", "anneals by molecular dynamics, and relaxations with a learned potential, and not DFT (108 atoms): 124 s on one shared H100.", "relaxations with a learned potential, and not DFT, 2 runs (108 to 110 atoms): 2 s each on one shared H100.", "rev-vdW-DF2 relaxation of a slab in our DFT code, 10 runs (108 to 110 atoms): 72 to 345 s each on 16 vCPUs (AMD EPYC, Intel Xeon).", "rev-vdW-DF2 single point on a slab in our DFT code, with a search for lower electronic states, 4 runs (108 to 110 atoms): 36 to 1,576 s each on 16 vCPUs (AMD EPYC, Intel Xeon).", "a search for a fragment's poses with the learned potential PET-MAD (98 atoms): 179 s on 16 vCPUs (AMD EPYC).", "a search for a fragment's poses among spectators with the learned potential PET-MAD (110 atoms): 510 s on 16 vCPUs (Intel Xeon).", "r²SCAN+rVV10 single point on a slab in our DFT code, with a search for lower electronic states, 2 runs (108 to 110 atoms): 240 to 253 s each on 16 vCPUs (AMD EPYC).", "optB88-vdW single point on a slab in our DFT code, with a search for lower electronic states, 2 runs (108 to 110 atoms): 64 to 194 s each on 16 vCPUs (AMD EPYC, Intel Xeon).", "RPBE single point on a slab in our DFT code, with a search for lower electronic states, 2 runs (108 to 110 atoms): 71 to 129 s each on 16 vCPUs (AMD EPYC, Intel Xeon).", "rev-vdW-DF2 force constants of an adsorbate by finite differences in our DFT code (110 atoms): 330 s on 16 vCPUs (AMD EPYC)."]}